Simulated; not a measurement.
{"formula": "GeSe", "space_group": "Pnma", "property": "relaxed structure and ground state", "method": {"name": "revPBE+D3", "program": "dft", "in_general": "The crystal is relaxed with density functional theory in a plane-wave PAW code, using revPBE+D3, with spin. That is revPBE, a GGA functional, with the D3(BJ) correction for dispersion forces. DFT starts from a learned potential's guess (PET-MAD or PET-OMat) where that lies near the starting structure, and from the starting structure too where the guess goes far. A few collinear magnetic orders are tried wherever a moment survives, and the relaxation keeps the starting symmetry unless such an order lowers it. All this is at 0 K, for perfectly ordered crystals, without zero-point energy, spin–orbit coupling or a Hubbard U."}, "caution": "Some of these results are doubtful; see the notes after them.", "values": {"volume_Å3_per_atom": 23.6, "density_g_per_cm3": 5.33, "formation_energy_eV_per_atom": -0.309, "band_gap_eV": 0.77, "least_direct_gap_eV": 0.96, "magnetic_order": "none"}, "structure": {"cell": {"a": 10.958, "b": 3.877, "c": 4.444}, "sites": [["Ge", "4c", 0.1232, 0.25, 0.1127], ["Se", "4c", 0.3548, 0.25, 1.0006]], "relaxed_in": "revPBE+D3", "starting_structure": "a measured one from the Crystallography Open Database", "before_relaxation": {"space_group": "Pnma", "cell": {"a": 10.79, "b": 3.82, "c": 4.38}, "sites": [["Ge", "4c", 0.121, 0.25, 0.106], ["Se", "4c", 0.352, 0.25, 0.997]]}}, "measured": ["Measured at an unlisted temperature: a = 10.790 Å, b = 3.820 Å and c = 4.380 Å (Okazaki, Journal of the Physical Society of Japan 13, 1151, 1958; COD 1528768). The relaxed volume is 4.6% larger. In the measured cell, the relaxed fractional coordinates put every atom within 0.04 Å of its measured place."], "notes_on_the_results": {"notes": ["Relaxed GeSe: space group Pnma, 8 atoms in the primitive cell, 23.60 Å³ per atom, 5.33 g/cm³", "Neighbours: Ge has 3 Se (1 at 2.59 and 2 at 2.61 Å) [GeSe₃ trigonal pyramid]. Se has 3 Ge (1 at 2.59 and 2 at 2.61 Å). The shortest Ge–Ge distance is 3.47 Å.", "The strongest bonds, judged by their lengths, form layers, and the shortest contact between those is Ge–Se at 3.41 Å.", "Formation energy: −0.309 eV per atom, from Ge (space group Fd-3m) and trigonal Se (space group P3_121).", "D3's coefficients for Ge aren't steady in this crystal. As its lengths go from 85% to 102%, their change moves D3's energy by 116 meV per atom, by the program s-dftd3. In our tests of HSE06+D3, crystals in which it moved by over 8 meV per atom typically came out 2% larger in volume than in r²SCAN+rVV10, and others 3% smaller. So this cell and its energy may be false.", "Magnetism: no moments survive from a start with parallel spins.", "Band gap (revPBE+D3): 0.77 eV, indirect, from a point near k = (0, 0, 0.35) to Γ. The least direct gap is 0.96 eV, at Γ. Here k is in the reciprocal axes of the conventional cell."], "on_the_method": {"caveats": ["D3's coefficients for Ge aren't steady in this crystal. As its lengths go from 85% to 102%, their change moves D3's energy by 116 meV per atom, by the program s-dftd3. In our tests of HSE06+D3, crystals in which it moved by over 8 meV per atom typically came out 2% larger in volume than in r²SCAN+rVV10, and others 3% smaller. So this cell and its energy may be false.", "D3's coefficients change steeply with this crystal's size, which may have given it a false cell, energy, modulus or magnetic order."]}}, "run_times": {"this_calculation": ["revPBE+D3 single point (8 atoms, 50 k-points, spin-polarised): 16 s on 4 vCPUs (Intel Xeon).", "revPBE+D3 relaxation, 2 runs (8 atoms): 83 s (210 k-points, 8 steps) and 1.8 min (100 k-points, 14 steps) on 4 vCPUs (Intel Xeon).", "revPBE+D3 single point with band energies, 3 runs (8 atoms, 120 k-points): from 14 s (bands at 25 k-points) to 27 s (bands at 42 k-points) on 4 vCPUs (Intel Xeon), summing to 68 s.", "s-dftd3, D3 dispersion energies at several volumes (8 atoms): 1 s on 4 vCPUs (Intel Xeon).", "Together these used 18 vCPU-minutes."]}}